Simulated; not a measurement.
{"formula": "Y4C3", "space_group": "I-43d", "property": "surface energy and band edges", "of": {"face": "(1 1 0)", "termination": "half a plane of Y, with Y at 0.50 Å beneath it as cut"}, "method": {"name": "r²SCAN on a slab, with HSE06 for the band edges that are marked so", "program": "dft", "known_error": "In our tests on ten faces, ionisation energies were on average 0.4 eV off in HSE06 and 0.8 in r²SCAN, and up to 1.1 and 1.7 too low (MgO), and seven faces' affinities 0.3 and 0.4 eV off on average, and up to 0.9 and 1.2; the surface energy is untested."}, "notes": ["The band edges given are the crystal's own.", "The surface stress is rough: in our test on one face of a metal, it went from 0.8 to 1.9 N/m with the mesh and the thickness.", "The cut leaves half of one plane on each side, and a face that ends in a whole plane can have very different values.", "The cut breaks 27.3 Y–C (2.43 to 3.08 Å) bonds per nm², for the two new faces together.", "The slab is bare and stoichiometric. A learned potential (PET-OMat) chose its cut and starting positions, from which r²SCAN relaxed it, with its middle held. A reconstruction may have been missed.", "The remaining notes are on the crystal's structure and ground state.", "In an intermetallic compound, boride, carbide or silicide of a transition metal, the gap in r²SCAN can be too wide as well as too narrow."], "caution": "Some of these results are doubtful; see the notes after them.", "structure": {"cell": {"a": 7.879}, "sites": [["Y", "16c", 0.0447, 0.0447, 0.0447], ["C", "12a", 0.375, 0, 0.25]], "relaxed_in": "r²SCAN", "starting_structure": "a calculated one from the Alexandria database", "slab": {"atoms": 84, "thickness_A": 16.7, "surface_cell": {"a": 6.82, "b": 13.07, "gamma": 100.0}}}, "values": {"surface_energy_J_per_m2": 1.79, "ionisation_energy_eV": 3.2, "electron_affinity_eV": 2.41, "ionisation_energy_hse06_eV": 3.32, "electron_affinity_hse06_eV": 2.18, "work_function_eV": 2.91, "gap_at_face_eV": 0.0, "tensile_surface_stress_averaged_over_directions_N_per_m": 1.8, "outer_atoms_move_out_from_slab_middle_A": {"Y": {"least": -0.28, "greatest": -0.11}}}, "ground_state": {"method": "r²SCAN", "program": "dft", "energy_above_hull_meV_per_atom": 52, "magnetic_order": "none"}, "notes_on_the_results": {"notes": ["Relaxing forms new C–C bonds of 1.50 Å.", "It moves Y atoms by up to 2.2 Å, so the values are of a face that has rearranged, and may no longer end as it was cut.", "The face has states of its own at the Fermi level. Moments or a larger reconstruction could open a gap and lower the energy.", "HSE06 was run on a mesh that is coarse for a slab with no gap, so its band edges are less sure.", "Another cut of this face gives 1.64 J/m², as the mean of its two sides.", "Another cut of this face, which the learned potential puts about as low or lower, wasn't calculated to the end or failed a check."]}, "run_times": {"this_property": ["The learned potential PET-OMat, first guess at the structure, which DFT may not use (14 atoms): 10 s on 4 vCPUs (AMD EPYC).", "The learned potential PET-OMat, screening and relaxations of candidate slabs, 3 runs (at most 128 atoms): from 2.2 min (1 face) to 4.5 min (9 faces) on 16 vCPUs (AMD EPYC), summing to 9.4 min.", "r²SCAN relaxation in a fixed cell, 11 runs (cell with vacuum): from 32 s (42 atoms, 9 k-points, 8 steps) to 4.1 min (84 atoms, 24 k-points, 6 steps) on 16 vCPUs (AMD EPYC), summing to 20 min.", "r²SCAN single point, 24 runs: from 12 s (14 atoms, 165 k-points) to 5.2 min (84 atoms, 40 k-points, cell with vacuum) on 16 vCPUs (AMD EPYC), summing to 44 min.", "r²SCAN single point, 3 runs (14 atoms): from 27 s (144 k-points) to 99 s (768 k-points) on 4 vCPUs (AMD EPYC), summing to 2.6 min.", "r²SCAN single point with band energies, 2 runs (cell with vacuum): 89 s (70 atoms, 16 k-points, bands at 16 k-points) and 5.0 min (84 atoms, 40 k-points, bands at 17 k-points) on 16 vCPUs (AMD EPYC).", "r²SCAN single point with band energies, 2 runs (14 atoms, bands at 1 k-point): 9 s (4×4×4 k-mesh) and 10 s (5×5×5 k-mesh) on 4 vCPUs (AMD EPYC).", "HSE06 single point, 5 runs: from 15 s (14 atoms, 4×4×4 k-mesh) to 3.4 min (56 atoms, 6 k-points, cell with vacuum) on 16 vCPUs (AMD EPYC), summing to 10 min.", "Together these used 24 vCPU-hours.", "These runs were for 6 cuts of its faces together."]}}